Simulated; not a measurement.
{"formula": "Ti2Pt4Zn3", "space_group": "C2/m", "property": "electric field gradients and quadrupole couplings", "method": {"name": "r²SCAN", "program": "dft", "known_error": "These runs use's own PAW data, which differ from the ground state's."}, "notes": ["The gradients are for atoms at rest. Vzz is the tensor's principal value of largest size. A coupling is the size of eQVzz/h, for the isotope's tabulated quadrupole moment Q (Stone, IAEA, INDC(NDS)-0833, 2021). A site's number counts its element's sites in the structure's order.", "Spin–orbit coupling is left out, which can move the gradients at and beside Pt. In our tests it moved some heavy elements' by next to nothing, and Bi's in Bi₂Se₃ by over half."], "caution": "Some of these results are doubtful; see the notes after them.", "values": {"sites": {"Ti": {"Vzz_1e21_V_per_m2": 3.4, "asymmetry": 0.04, "isotope": "49Ti", "quadrupole_coupling_size_MHz": 20.3, "highest_NQR_line_MHz": 4.35}, "Pt1": {"Vzz_1e21_V_per_m2": -5.55, "asymmetry": 0.19, "Vzz_axis": "along its bonds to Ti and Zn"}, "Pt2": {"Vzz_1e21_V_per_m2": -4.8, "asymmetry": 0.09, "Vzz_axis": "at 84° to its shortest bond (to Zn)"}, "Zn1": {"Vzz_1e21_V_per_m2": -0.93, "asymmetry": 0.37, "isotope": "67Zn", "quadrupole_coupling_size_MHz": 2.76, "highest_NQR_line_MHz": 0.807}, "Zn2": {"Vzz_1e21_V_per_m2": -2.9, "asymmetry": 0.16, "isotope": "67Zn", "quadrupole_coupling_size_MHz": 8.56, "highest_NQR_line_MHz": 2.55}}}, "structure": {"cell": {"a": 8.43, "b": 3.928, "c": 8.3, "beta": 106.05}, "sites": [["Ti", "4i", 0.3232, 0, 0.7796], ["Pt", "4i", 0.0211, 0, 0.3296], ["Pt", "4i", 0.3388, 0, 0.1098], ["Zn", "2a", 0, 0, 0], ["Zn", "4i", 0.3448, 0, 0.4442]], "relaxed_in": "r²SCAN", "starting_structure": "a calculated one from the Alexandria database"}, "ground_state": {"method": "r²SCAN", "program": "dft", "energy_above_hull_meV_per_atom": 36, "magnetic_order": "none"}, "notes_on_the_results": {"notes": ["By Löwdin's projections in the DFT code, Pt1's d orbitals hold 9.12 electrons, and dxy + dx²−y² − (dxz + dyz)/2 − dz² is +0.02, with z along the axis of Vzz; Pt2's d orbitals hold 9.05 electrons, and dxy + dx²−y² − (dxz + dyz)/2 − dz² is +0.03, with z along the axis of Vzz. These counts move charge from anions to cations, so they compare only between sites with like neighbours, and to about 0.03 electron. A positive imbalance makes Vzz more positive, but uneven p orbitals, which aren't counted, often outweigh it.", "The gradient at Pt1 and Pt2 is what is left of large parts that cancel.", "At Ti, Zn1 and Zn2, a coarser mesh of k-points may change the gradient by up to a quarter, or by 0.04 × 10²¹ V/m² where it is small.", "We haven't compared a gradient at Pt1 and Pt2 with measurement, so the known error doesn't cover it."]}, "run_times": {"this_property": ["r²SCAN single point with electric field gradients (9 atoms, 3,072 k-points): 46 s on 16 vCPUs (Intel Xeon).", "r²SCAN single point with electric field gradients on a coarser k-mesh as a check (9 atoms, 1,536 k-points): 2.7 min on 4 vCPUs (Intel Xeon).", "r²SCAN single point (9 atoms, 675 k-points): 17 s on 16 vCPUs (AMD EPYC).", "Together these used 28 vCPU-minutes."]}}